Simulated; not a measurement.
{"formula": "TiS3", "space_group": "P2_1/m", "property": "formation and cohesive energy", "units": {"formation energy": "eV per atom", "cohesive energy": "eV per atom"}, "notes": ["The measured volume is a single paper's, mostly at room temperature, and other papers' can differ from it by 1 or 2%.", "These energies are for 0 K, without zero-point motion, and without spin–orbit coupling unless their method names it.", "The starting structure is a measured one from the Crystallography Open Database, with 8 atoms in the primitive cell.", "A method without structure_from relaxed the crystal itself. Its time sums all of its runs on this crystal, with any search of magnetic orders. A method with structure_from starts from that ground state, whose runs its time leaves out, and so does one with relaxed_again_from, which then relaxes the crystal by its own method. Runs on elements and free atoms, which many crystals share, are mostly left out too. Machines differ, so like runs' times can differ severalfold. K-points are counted before symmetry."], "caution": "Some of these results are doubtful; see the notes after them.", "calculated": {"the local density approximation": [{"method": "LDA", "program": "our DFT code", "notes": ["Its PAW files were made for PBE, and in tests two programs' LDA formation energies typically differed by 0.01 eV per atom, and by 0.02 in oxides."], "values": {"formation energy": -1.113}, "volume_above_measured_percent": -5.1, "vCPU_hours": 0.26, "longest_run": "Our DFT code, LDA single point with band energies (8 atoms, 336 k-points, bands at 1,549 k-points): 17 s on 16 vCPUs (Intel Xeon)"}], "GGAs": [{"method": "BLYP", "program": "our DFT code", "caution": "Some of these results are doubtful; see the notes after them.", "values": {"formation energy": -0.957}, "volume_above_measured_percent": 77.7, "vCPU_hours": 0.13, "longest_run": "Our DFT code, BLYP relaxation (8 atoms, 126 k-points, 27 steps): 43 s on 4 vCPUs (AMD EPYC)", "notes_on_the_results": {"notes": ["Its relaxation moved far from the starting structure, so its bonding may differ from the real crystal's."]}}, {"method": "PBE", "program": "VASP 6.6.1", "values": {"formation energy": -0.981}, "volume_above_measured_percent": 14.7}, {"method": "PBE", "program": "our DFT code", "values": {"formation energy": -0.985}, "volume_above_measured_percent": 14.8, "vCPU_hours": 0.081, "longest_run": "Our DFT code, PBE relaxation (8 atoms, 126 k-points, 9 steps): 12 s on 4 vCPUs (AMD EPYC)"}, {"method": "PBEsol", "program": "our DFT code", "values": {"formation energy": -1.066}, "volume_above_measured_percent": 0.0, "vCPU_hours": 0.079, "longest_run": "Our DFT code, PBEsol relaxation (8 atoms, 126 k-points, 9 steps): 10 s on 4 vCPUs (AMD EPYC)"}, {"method": "PBEsol", "program": "VASP 6.6.1", "values": {"formation energy": -1.062}, "volume_above_measured_percent": 0.1}, {"method": "revPBE", "program": "our DFT code", "caution": "Some of these results are doubtful; see the notes after them.", "values": {"formation energy": -0.905}, "volume_above_measured_percent": 37.8, "vCPU_hours": 0.1, "longest_run": "Our DFT code, revPBE relaxation (8 atoms, 126 k-points, 17 steps): 25 s on 4 vCPUs (AMD EPYC)", "notes_on_the_results": {"notes": ["Its relaxed structure has space group Pmmn, to within 0.1 Å."]}}, {"method": "RPBE", "program": "our DFT code", "caution": "Some of these results are doubtful; see the notes after them.", "values": {"formation energy": -0.892}, "volume_above_measured_percent": 30.0, "vCPU_hours": 0.1, "longest_run": "Our DFT code, RPBE relaxation (8 atoms, 126 k-points, 16 steps): 21 s on 4 vCPUs (AMD EPYC)", "notes_on_the_results": {"notes": ["Its relaxed structure has space group Pmmn."]}}], "GGAs with dispersion forces": [{"method": "BEEF-vdW", "program": "VASP 6.6.1", "values": {"formation energy": -0.976}, "volume_above_measured_percent": 10.7}, {"method": "optB86b-vdW", "program": "VASP 6.6.1", "values": {"formation energy": -1.09}, "volume_above_measured_percent": 1.5}, {"method": "optB88-vdW", "program": "VASP 6.6.1", "values": {"formation energy": -1.1}, "volume_above_measured_percent": 3.9}, {"method": "PBE+D3", "program": "our DFT code", "values": {"formation energy": -1.055}, "volume_above_measured_percent": -1.7, "vCPU_hours": 0.13, "longest_run": "Our DFT code, PBE+D3 relaxation (8 atoms, 288 k-points, 5 steps): 16 s on 16 vCPUs (Intel Xeon)"}, {"method": "rev-vdW-DF2", "program": "VASP 6.6.1", "values": {"formation energy": -1.087}, "volume_above_measured_percent": 1.5}, {"method": "revPBE+D3", "program": "our DFT code", "values": {"formation energy": -1.085}, "volume_above_measured_percent": -5.8, "vCPU_hours": 0.081, "longest_run": "Our DFT code, revPBE+D3 relaxation (8 atoms, 126 k-points, 9 steps): 9 s on 4 vCPUs (AMD EPYC)"}, {"method": "rVV10", "program": "VASP 6.6.1", "values": {"formation energy": -1.032}, "volume_above_measured_percent": 5.3}, {"method": "vdW-DF-cx", "program": "VASP 6.6.1", "values": {"formation energy": -1.099}, "volume_above_measured_percent": -0.5}, {"method": "vdW-DF2", "program": "VASP 6.6.1", "values": {"formation energy": -1.037}, "volume_above_measured_percent": 14.6}, {"method": "vdW-DF3-opt2", "program": "VASP 6.6.1", "values": {"formation energy": -1.097}, "volume_above_measured_percent": 0.5}], "meta-GGAs": [{"method": "LAK", "program": "VASP 6.6.1", "values": {"formation energy": -1.086}, "volume_above_measured_percent": 9.2, "notes_on_the_results": {"notes": ["Its formation energy is from ω-Ti (space group P6/mmm, ferrimagnetic in LAK, unlike the real metal; LAK puts this form 16 meV per atom lower than hcp Ti) and orthorhombic S₈ (space group Fddd)."]}}, {"method": "MS2", "program": "VASP 6.6.1", "values": {"formation energy": -1.085}, "volume_above_measured_percent": 7.1}, {"method": "OFR2", "program": "VASP 6.6.1", "notes": ["In our tests this functional took one or more elements, which it isn't run on, to energies that seem too low by over 0.1 eV per atom. A compound could do the same."], "values": {"formation energy": -1.103}, "volume_above_measured_percent": 2.5}, {"method": "revTPSS", "program": "VASP 6.6.1", "notes": ["In our tests this functional took one or more elements, which it isn't run on, to energies that seem too low by over 0.1 eV per atom. A compound could do the same."], "caution": "Some of these results are doubtful; see the notes after them.", "values": {"formation energy": -1.057}, "volume_above_measured_percent": 21.6, "notes_on_the_results": {"notes": ["Its relaxation moved far from the starting structure, so its bonding may differ from the real crystal's."]}}, {"method": "r²SCAN", "program": "our DFT code", "values": {"formation energy": -1.132, "cohesive energy": 4.52}, "volume_above_measured_percent": 6.4, "vCPU_hours": 0.27, "longest_run": "Our DFT code, r²SCAN single point (8 atoms, 80 k-points, spin-polarised, light settings): 47 s on 4 vCPUs (Intel Xeon)", "notes_on_the_results": {"notes": ["Its formation energy is from ω-Ti (space group P6/mmm, lower in r²SCAN than its usual form) and orthorhombic S₈ (space group Fddd)."]}}, {"method": "r²SCAN", "program": "VASP 6.6.1", "values": {"formation energy": -1.135, "cohesive energy": 4.5}, "volume_above_measured_percent": 6.3, "notes_on_the_results": {"notes": ["Its formation energy is from ω-Ti (space group P6/mmm, lower in r²SCAN than its usual form) and orthorhombic S₈ (space group Fddd)."]}}, {"method": "r²SCAN", "program": "ABINIT 10.8.3", "values": {"formation energy": -1.135}, "volume_above_measured_percent": 6.8, "notes_on_the_results": {"notes": ["Its formation energy is from ω-Ti (space group P6/mmm, lower in r²SCAN than its usual form) and orthorhombic S₈ (space group Fddd)."]}}, {"method": "r²SCAN+D3", "program": "our DFT code", "values": {"formation energy": -1.154}, "volume_above_measured_percent": 1.6, "vCPU_hours": 0.16, "longest_run": "Our DFT code, r²SCAN+D3 single point with band energies (8 atoms, 150 k-points, bands at 244 k-points): 13 s on 16 vCPUs (Intel Xeon)"}, {"method": "r²SCAN+D4", "program": "our DFT code", "values": {"formation energy": -1.161}, "volume_above_measured_percent": 3.2, "vCPU_hours": 0.22, "longest_run": "Our DFT code, r²SCAN+D4 relaxation (8 atoms, 288 k-points, 3 steps): 18 s on 16 vCPUs (Intel Xeon)"}, {"method": "r²SCAN+rVV10", "program": "our DFT code", "values": {"formation energy": -1.161, "cohesive energy": 4.7}, "volume_above_measured_percent": 2.5, "vCPU_hours": 0.32, "longest_run": "Our DFT code, r²SCAN+rVV10 relaxation (8 atoms, 126 k-points, 12 steps): 31 s on 16 vCPUs (Intel Xeon)", "notes_on_the_results": {"notes": ["Its formation energy is from ω-Ti (space group P6/mmm, lower in r²SCAN+rVV10 than its usual form) and orthorhombic S₈ (space group Fddd)."]}}, {"method": "r²SCAN-L", "program": "VASP 6.6.1", "notes": ["In our tests this functional took one or more elements, which it isn't run on, to energies that seem too low by over 0.1 eV per atom. A compound could do the same."], "values": {"formation energy": -1.108}, "volume_above_measured_percent": 6.0}, {"method": "SCAN", "program": "VASP 6.6.1", "values": {"formation energy": -1.136}, "volume_above_measured_percent": 5.6, "notes_on_the_results": {"notes": ["Its formation energy is from ω-Ti (space group P6/mmm, ferrimagnetic in SCAN, unlike the real metal; SCAN puts this form 27 meV per atom lower than hcp Ti) and orthorhombic S₈ (space group Fddd)."]}}], "hybrid functionals": [{"method": "B3LYP", "program": "our DFT code", "caution": "Some of these results are doubtful; see the notes after them.", "values": {}, "volume_above_measured_percent": 50.4, "vCPU_hours": 5.1, "longest_run": "Our DFT code, B3LYP relaxation (8 atoms, 70 k-points, 26 steps): 11 min on 16 vCPUs (AMD EPYC)", "notes_on_the_results": {"notes": ["Its relaxation moved far from the starting structure, so its bonding may differ from the real crystal's."]}}, {"method": "HSE06", "program": "our DFT code", "values": {"formation energy": -1.094}, "volume_above_measured_percent": 10.5, "vCPU_hours": 2.3, "longest_run": "Our DFT code, HSE06 relaxation (8 atoms, 70 k-points, 9 steps): 3.1 min on 16 vCPUs (AMD EPYC)", "notes_on_the_results": {"notes": ["Its formation energy is from ω-Ti (space group P6/mmm, ferrimagnetic in the lowest state that our search found in HSE06, unlike the real metal; HSE06 puts this form 38 meV per atom lower than hcp Ti) and orthorhombic S₈ (space group Fddd)."]}}, {"method": "HSE06", "program": "VASP 6.6.1", "values": {"formation energy": -1.083}, "volume_above_measured_percent": 9.9, "notes_on_the_results": {"notes": ["Its formation energy is from ω-Ti (space group P6/mmm, antiferromagnetic in the lowest state that our search found in HSE06, unlike the real metal; HSE06 puts this form 54 meV per atom lower than hcp Ti) and orthorhombic S₈ (space group Fddd)."]}}, {"method": "HSE06+D3", "program": "our DFT code", "values": {"formation energy": -1.153}, "volume_above_measured_percent": -4.3, "vCPU_hours": 1.4, "longest_run": "Our DFT code, HSE06+D3 relaxation (8 atoms, 70 k-points, 7 steps): 96 s on 16 vCPUs (AMD EPYC)", "notes_on_the_results": {"notes": ["Its formation energy is from ω-Ti (space group P6/mmm, ferrimagnetic in the lowest state that our search found in HSE06+D3, unlike the real metal; HSE06+D3 puts this form 37 meV per atom lower than hcp Ti) and orthorhombic S₈ (space group Fddd)."]}}, {"method": "HSEsol", "program": "our DFT code", "values": {"formation energy": -1.159}, "volume_above_measured_percent": 1.0, "vCPU_hours": 2.8, "longest_run": "Our DFT code, HSEsol relaxation (8 atoms, 70 k-points, 7 steps): 4.0 min on 16 vCPUs (Intel Xeon)", "notes_on_the_results": {"notes": ["Its formation energy is from ω-Ti (space group P6/mmm, ferrimagnetic in the lowest state that our search found in HSEsol, unlike the real metal; HSEsol puts this form 27 meV per atom lower than hcp Ti) and orthorhombic S₈ (space group Fddd)."]}}, {"method": "PBE0", "program": "our DFT code", "values": {}, "volume_above_measured_percent": 10.7, "vCPU_hours": 1.4, "longest_run": "Our DFT code, PBE0 single point (8 atoms, 70 k-points, spin-polarised): 77 s on 16 vCPUs (Intel Xeon)"}, {"method": "r²SCAN0", "program": "our DFT code", "values": {}, "volume_above_measured_percent": 5.3, "vCPU_hours": 1.9, "longest_run": "Our DFT code, r²SCAN0 single point (8 atoms, 70 k-points, spin-polarised): 3.4 min on 16 vCPUs (Intel Xeon)"}, {"method": "r²SCANh", "program": "our DFT code", "values": {}, "volume_above_measured_percent": 5.9, "vCPU_hours": 2.4, "longest_run": "Our DFT code, r²SCANh relaxation (8 atoms, 70 k-points, 6 steps): 2.1 min on 16 vCPUs (AMD EPYC)"}]}, "without_a_value": [{"methods": ["AM05 in VASP"], "why": "It ran, and gave no value of this that we count. Its report says: Elemental S couldn't be calculated in AM05, so there is no formation energy."}], "notes_on_the_results": {"notes_on_several_methods": [{"methods": ["BLYP", "revPBE", "RPBE", "revTPSS", "B3LYP"], "note": "Its layers, chains or molecules are all but unbound in this functional, so its volume probably depends on where the relaxation stopped."}]}}